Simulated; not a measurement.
{"formula": "ZrNiRhZn", "space_group": "I-4m2", "property": "plasma frequency and Fermi velocity", "method": {"name": "r²SCAN", "program": "The DFT code and BoltzTraP2 26.3.1", "known_error": "In our tests on 28 metals, its plasma frequencies missed the measured ones by 13% in the median and were mostly too high, most of all in the magnets Fe and FeSn, at 1.7 and 2.6 times the measured."}, "notes": ["BoltzTraP2 interpolated the bands from 301 irreducible k-points. The sums over the Fermi surface are at 300 K, without spin–orbit coupling. The plasma frequency is Drude's, unscreened. All electrons are taken to have one mean free path λ, which isn't calculated. Correlations that make electrons heavier are left out."], "structure": {"cell": {"a": 4.084, "c": 7.03}, "sites": [["Zr", "2a", 0, 0, 0], ["Ni", "2c", 0, 0.5, 0.25], ["Rh", "2d", 0, 0.5, 0.75], ["Zn", "2b", 0, 0, 0.5]], "relaxed_in": "r²SCAN", "starting_structure": "a calculated one from the Alexandria database"}, "values": {"plasma_frequency_eV": 4.6, "rms_fermi_velocity_1e5_m_per_s": 5.93, "resistivity_times_mean_free_path_1e-16_ohm_m2": 14.0, "lowest_plasma_frequency_eV": 2.69, "highest_plasma_frequency_eV": 7.0, "resistivity_times_mean_free_path_along_best_axis_1e-16_ohm_m2": 5.98, "resistivity_times_mean_free_path_along_worst_axis_1e-16_ohm_m2": 42.8}, "ground_state": {"method": "r²SCAN", "program": "dft", "energy_above_hull_meV_per_atom": 52, "magnetic_order": "none"}, "notes_on_the_results": {"notes": ["The plasma frequency is 2.69 eV in the ab plane and 7.00 along c, with a root mean square of 4.60. On their own k-mesh, these sums have 0.34 states per eV and atom at the Fermi level.", "The resistivity times λ is 42.8 × 10⁻¹⁶ Ω m² in the ab plane and 5.98 along c, with a harmonic mean of 14.0."]}, "run_times": {"this_property": ["r²SCAN single point with band energies, 3 runs (4 atoms, 800 k-points): from 9 s (bands at 163 k-points) to 15 s (bands at 320 k-points) on 4 vCPUs (AMD EPYC), summing to 37 s.", "BoltzTraP2, band interpolation and Boltzmann transport, 2 runs (4 atoms, 4 bands): 8 s (301 irreducible k-points) and 9 s (163 irreducible k-points) on 4 vCPUs (AMD EPYC).", "Together these used 3.6 vCPU-minutes."]}}